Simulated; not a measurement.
{"material": "α-FeSi₂ on Ga₂AsSb(001)", "family": "semiconductors under one contact", "design": {"semiconductor": "Ga2AsSb", "face": "(001)", "contact": "alpha-FeSi2"}, "name": "α-FeSi₂ on Ga₂AsSb(001)", "semiconductor": "Ga2AsSb", "semiconductor_face": "(001)", "contact": "alpha-FeSi2", "contact_structure": "tetragonal", "contact_space_group": "P4/mmm", "spin": "none, so any magnetic order is left out", "terminating_element": null, "segregated_element": null, "method": "Periodic cells of alternating semiconductor and contact, each with two interfaces and its own orientation of the contact, which takes the strain. The learned potential PET-MAD chose each cell's endings and arrangement. Our DFT code then relaxed all but the semiconductor's middle in r²SCAN (PAW, 480 eV). A barrier joins r²SCAN's Fermi level to the bulk's HSE06 band edges through the electrostatic potential in that middle, with spin–orbit coupling in the valence edge. It and the interface energy are means of the cell's two interfaces. The interface energy is against the bulk semiconductor and the strained contact, whose strain energy is the learned potential's, at the chemical potentials given, which are in the middle of any range that is left free, and against the pure element for any added atoms. That with no reservoir has each cell at the potentials that favour it least, of those that the two crystals allow with the difference between the two mixed elements held as given. A relaxation has settled once its forces are under 0.12 eV/Å and the next step promises under 0.03 eV, or once they are under 0.35 eV/Å and two steps have gained under 0.03 eV.", "check_against_measurements": {"summary": "The calculated electron barriers were compared with 84 published values, for cleanly laid metals and a few silicides on 16 semiconductors, and their difference between two semiconductors under one contact was 0.42 eV off (root mean square), or 0.38 eV without two partly finished cases. Diamond, SiC, GaN and ZnO were then set aside, as their barriers had been 0.6 to 1.2 eV off in separate checks of changing the contact, and on the other eleven it was 0.30 eV off, against 0.58 eV for predicting none, with barriers that were 0.16 eV too low on average, and nearly 0.4 eV on ZnS, ZnTe and CdTe. The difference between two contacts on one III–V crystal was worse than predicting none, and so was that between two nitrides or other such compounds on Si or Ge. On Ge, counting a later comparison, six of the seven contacts that were calculated under 0.35 eV measure 0.49 to 0.60. The ordered alloys, InAs, GaSb, AlSb, AlP, BP, BAs, BeTe, CdSe, the polar faces of CdS, compound contacts on any of these but Si and Ge, hole barriers, interface energies and the effect of changing the face are unchecked.", "properties": {"electron barrier": {"bar": "missed, with an error in a change of 0.42 eV, against a bar of 0.40 and 1.50 for predicting no change, once two partly finished cases are counted", "least_change_taken_as_resolved": "0.45 eV"}}, "failed": {"a barrier's change between two contacts on one III–V crystal": "an error in a change of 0.22 eV, against a bar of 0.40 and 0.17 for predicting no change", "a barrier's change between two nitrides or other such compounds on Si or Ge": "an error in a change of 0.36 eV, against a bar of 0.40 and 0.26 for predicting no change"}}, "notes": ["arsenic's chemical potential is against its layers as r²SCAN relaxed them, which lie much further apart than in grey arsenic", "every interface is clean and at 0 K; the search lets the outer 3 to 4 Å of each crystal mix, which for a reactive metal can take up most or all of the contact, as that may be only 11 Å thick", "the search is short and can miss the lowest arrangement, and the barriers have no image lowering or band bending", "the k-mesh is shifted to leave out the zone's centre, so states at a band's very edge aren't sampled; a negative barrier means that the Fermi level lies in the band, and its size is rough", "VASP supplied the band edges' small steps from the k-mesh to the true extrema, and the spin–orbit shift", "the two mixed elements' chemical potentials differ as the energies of formation of GaAs and GaSb do, or as nearly as the contact allows", "Ga₂AsSb is an ordered crystal, which stands for the alloy with equal parts", "a parent compound's calculated gap is 0.2 to 0.4 eV too narrow, so this crystal's is probably narrower than the real alloy's"], "caution": "Some of these results are doubtful; see the notes after them.", "electron_barrier_eV": 0.06, "hole_barrier_eV": 0.35, "hse06_band_gap_eV": 0.41, "interface_energy_J_per_m2": 1.87, "interface_energy_with_no_reservoir_J_per_m2": 2.27, "values_are": "means over the cells", "cells_without_a_result": 0, "barrier_standard_error_eV": 0.16, "barrier_standard_error_is": "from these cells' scatter", "chemical_potentials_against_the_elements_eV": {"Ga": -0.2, "As": -0.63, "Sb": -0.2, "Fe": -0.32, "Si": -0.16}, "cells": [{"contact_face": "(001)", "contact_strains_percent": [-1.6, -1.6], "area_angstrom2": 69.7, "formula": "As20Fe40Ga35Sb16Si60", "electron_barrier_eV": -0.1, "hole_barrier_eV": 0.51, "interface_energy_J_per_m2": 1.96, "k_mesh": [4, 4, 1], "largest_force_eV_per_angstrom": 0.07, "relaxation_settled": true, "thickest_mixed_layer_angstrom": 0.0, "contact_atoms": 100, "contact_atoms_over_3.6_angstrom_from_the_semiconductors": 64, "structure_from_the_learned_potential": {"lattice_angstrom": [[8.351, 0.0, 0.0], [0.0, 8.351, 0.0], [2.92, 3.734, 41.694]], "species": ["Si", "Si", "Si", "Si", "Si", "Si", "Si", "Si", "Si", "Si", "Fe", "Fe", "Fe", "Fe", "Fe", "Fe", "Fe", "Fe", "Fe", "Fe", "As", "As", "As", "As", "Ga", "Ga", "Ga", "Ga", "Ga", "Sb", "Sb", "Sb", "Sb", "Ga", "Ga", "Ga", "Ga", "As", "As", "As", "As", "Ga", "Ga", "Ga", "Ga", "Sb", "Sb", "Sb", "Sb", "Ga", "Ga", "Ga", "Ga", "As", "As", "As", "As", "Ga", "Ga", "Ga", "Ga", "Sb", "Sb", "Sb", "Sb", "Ga", "Ga", "Ga", "Ga", "As", "As", "As", "As", "Ga", "Ga", "Ga", "Ga", "Sb", "Sb", "Sb", "Sb", "Ga", "Ga", "Ga", "Ga", "Ga", "Ga", "As", "As", "As", "As", "Fe", "Fe", "Fe", "Fe", "Fe", "Fe", "Fe", "Fe", "Fe", "Fe", "Si", "Si", "Si", "Si", "Si", "Si", "Si", "Si", "Si", "Si", "Si", "Si", "Si", "Si", "Si", "Si", "Si", "Si", "Si", "Si", "Fe", "Fe", "Fe", "Fe", "Fe", "Fe", "Fe", "Fe", "Fe", "Fe", "Si", "Si", "Si", "Si", "Si", "Si", "Si", "Si", "Si", "Si", "Si", "Si", "Si", "Si", "Si", "Si", "Si", "Si", "Si", "Si", "Fe", "Fe", "Fe", "Fe", "Fe", "Fe", "Fe", "Fe", "Fe", "Fe", "Si", "Si", "Si", "Si", "Si", "Si", "Si", "Si", "Si", "Si"], "cartesian_positions_angstrom": [[5.837, 7.528, -15.913], [6.698, 5.005, -15.912], [2.529, 0.836, -15.89], [1.653, 3.347, -15.889], [3.346, 6.71, -15.869], [0.838, 5.823, -15.87], [7.534, 2.532, -15.865], [5.001, 1.65, -15.868], [4.171, 4.174, -15.824], [0.012, 0.009, -15.824], [5.048, 5.879, -14.595], [7.488, 6.654, -14.597], [5.864, 3.344, -14.595], [6.671, 0.841, -14.594], [1.698, 7.532, -14.588], [2.486, 5.003, -14.584], [3.302, 2.486, -14.571], [0.882, 1.697, -14.569], [4.185, 0.002, -14.442], [8.351, 4.179, -14.438], [6.532, 4.878, -13.046], [6.002, 7.652, -13.05], [2.377, 0.72, -12.938], [1.813, 3.463, -12.936], [0.77, 6.072, -12.958], [3.415, 6.465, -12.956], [4.895, 1.918, -12.934], [7.644, 2.266, -12.929], [6.266, 6.275, -10.966], [0.382, 6.277, -10.233], [3.801, 6.256, -10.232], [4.834, 2.041, -10.239], [7.698, 2.14, -10.234], [4.176, 4.135, -8.696], [0.004, 0.046, -8.695], [8.326, 4.191, -8.67], [4.208, 8.344, -8.671], [6.283, 8.31, -7.271], [6.249, 4.228, -7.272], [2.1, 0.076, -7.321], [2.08, 4.107, -7.319], [6.263, 6.269, -5.868], [6.264, 2.094, -5.916], [2.088, 6.268, -5.948], [2.088, 2.092, -5.882], [8.351, 6.264, -4.326], [0.0, 2.088, -4.326], [4.176, 6.264, -4.326], [4.176, 2.088, -4.326], [0.0, 0.0, -2.748], [0.0, 4.176, -2.748], [4.176, 0.0, -2.748], [4.176, 4.176, -2.748], [6.264, 8.351, -1.374], [6.264, 4.176, -1.374], [2.088, 0.0, -1.374], [2.088, 4.176, -1.374], [6.264, 6.264, 0.0], [6.264, 2.088, 0.0], [2.088, 6.264, 0.0], [2.088, 2.088, 0.0], [8.351, 6.264, 1.579], [0.0, 2.088, 1.579], [4.176, 6.264, 1.579], [4.176, 2.088, 1.579], [0.0, 0.0, 3.158], [0.0, 4.176, 3.158], [4.176, 0.0, 3.158], [4.176, 4.176, 3.158], [6.264, 8.351, 4.531], [6.264, 4.176, 4.531], [2.088, 0.0, 4.531], [2.088, 4.176, 4.531], [6.26, 6.264, 5.919], [6.261, 2.088, 5.914], [2.086, 6.264, 5.914], [2.084, 2.089, 5.919], [4.176, 6.636, 7.513], [-0.0, 2.46, 7.513], [8.346, 5.896, 7.512], [4.17, 1.72, 7.512], [4.184, 4.177, 8.272], [0.009, 0.001, 8.272], [4.342, 7.018, 10.259], [8.193, 5.512, 10.259], [0.166, 2.842, 10.26], [4.018, 1.337, 10.259], [5.568, 4.442, 10.361], [1.392, 0.267, 10.361], [6.967, 8.088, 10.362], [2.791, 3.912, 10.362], [6.267, 6.266, 11.737], [2.091, 2.09, 11.738], [0.393, 7.134, 11.914], [4.569, 2.959, 11.914], [7.1, 3.775, 11.923], [7.968, 1.222, 11.916], [1.26, 4.581, 11.924], [2.925, 7.951, 11.923], [3.792, 5.398, 11.916], [5.436, 0.406, 11.924], [6.269, 2.091, 13.16], [2.094, 6.267, 13.16], [7.912, 5.441, 13.195], [0.449, 2.919, 13.195], [3.737, 1.265, 13.195], [4.625, 7.095, 13.195], [5.442, 4.613, 13.232], [7.096, 7.922, 13.232], [2.92, 3.746, 13.232], [1.266, 0.437, 13.232], [2.093, 6.256, 15.528], [7.934, 5.423, 15.549], [5.435, 4.59, 15.566], [2.926, 3.746, 15.567], [1.26, 0.415, 15.566], [7.102, 7.921, 15.567], [4.603, 7.089, 15.549], [0.428, 2.913, 15.549], [6.269, 2.081, 15.528], [3.758, 1.247, 15.549], [0.423, 7.09, 16.955], [6.269, 6.257, 16.968], [3.762, 5.424, 16.954], [1.258, 4.588, 16.949], [7.938, 1.248, 16.954], [5.434, 0.412, 16.949], [2.928, 7.926, 16.95], [7.104, 3.75, 16.95], [4.599, 2.914, 16.955], [2.093, 2.081, 16.968], [2.094, 6.259, 18.342], [7.941, 5.422, 18.344], [5.433, 4.586, 18.344], [2.93, 3.756, 18.345], [1.257, 0.411, 18.344], [7.105, 7.932, 18.345], [4.598, 7.097, 18.344], [0.422, 2.921, 18.344], [6.269, 2.083, 18.342], [3.766, 1.246, 18.344], [2.091, 6.246, 20.678], [7.941, 5.413, 20.679], [5.431, 4.578, 20.679], [2.929, 3.743, 20.681], [1.256, 0.401, 20.678], [7.103, 7.917, 20.681], [4.6, 7.081, 20.679], [0.424, 2.906, 20.678], [6.266, 2.07, 20.678], [3.766, 1.237, 20.679], [0.421, 7.083, 22.074], [6.27, 6.249, 22.071], [3.761, 5.412, 22.072], [1.259, 4.578, 22.074], [7.936, 1.236, 22.069], [5.434, 0.401, 22.075], [2.928, 7.918, 22.057], [7.103, 3.743, 22.057], [4.597, 2.908, 22.075], [2.095, 2.074, 22.068], [2.095, 6.253, 23.474], [7.937, 5.412, 23.473], [5.438, 4.579, 23.463], [2.929, 3.745, 23.496], [1.262, 0.402, 23.452], [7.102, 7.92, 23.496], [4.594, 7.086, 23.463], [0.418, 2.911, 23.452], [6.27, 2.078, 23.472], [3.762, 1.235, 23.471]]}, "structure_relaxed_in_r2scan": {"lattice_angstrom": [[8.351, 0.0, 0.0], [0.0, 8.351, 0.0], [2.925, 3.747, 41.763]], "species": ["Si", "Si", "Si", "Si", "Si", "Si", "Si", "Si", "Si", "Si", "Fe", "Fe", "Fe", "Fe", "Fe", "Fe", "Fe", "Fe", "Fe", "Fe", "As", "As", "As", "As", "Ga", "Ga", "Ga", "Ga", "Ga", "Sb", "Sb", "Sb", "Sb", "Ga", "Ga", "Ga", "Ga", "As", "As", "As", "As", "Ga", "Ga", "Ga", "Ga", "Sb", "Sb", "Sb", "Sb", "Ga", "Ga", "Ga", "Ga", "As", "As", "As", "As", "Ga", "Ga", "Ga", "Ga", "Sb", "Sb", "Sb", "Sb", "Ga", "Ga", "Ga", "Ga", "As", "As", "As", "As", "Ga", "Ga", "Ga", "Ga", "Sb", "Sb", "Sb", "Sb", "Ga", "Ga", "Ga", "Ga", "Ga", "Ga", "As", "As", "As", "As", "Fe", "Fe", "Fe", "Fe", "Fe", "Fe", "Fe", "Fe", "Fe", "Fe", "Si", "Si", "Si", "Si", "Si", "Si", "Si", "Si", "Si", "Si", "Si", "Si", "Si", "Si", "Si", "Si", "Si", "Si", "Si", "Si", "Fe", "Fe", "Fe", "Fe", "Fe", "Fe", "Fe", "Fe", "Fe", "Fe", "Si", "Si", "Si", "Si", "Si", "Si", "Si", "Si", "Si", "Si", "Si", "Si", "Si", "Si", "Si", "Si", "Si", "Si", "Si", "Si", "Fe", "Fe", "Fe", "Fe", "Fe", "Fe", "Fe", "Fe", "Fe", "Fe", "Si", "Si", "Si", "Si", "Si", "Si", "Si", "Si", "Si", "Si"], "cartesian_positions_angstrom": [[5.84, 7.526, -15.916], [6.692, 5.006, -15.916], [2.518, 0.833, -15.9], [1.662, 3.348, -15.9], [3.353, 6.719, -15.882], [0.827, 5.812, -15.883], [7.542, 2.535, -15.884], [4.99, 1.645, -15.884], [4.176, 4.166, -15.835], [0.003, 0.014, -15.835], [5.046, 5.88, -14.598], [7.486, 6.652, -14.598], [5.872, 3.332, -14.628], [6.659, 0.849, -14.627], [1.69, 7.518, -14.62], [2.49, 5.014, -14.62], [3.301, 2.472, -14.588], [0.88, 1.708, -14.588], [4.178, -0.0, -14.436], [8.354, 4.181, -14.435], [6.532, 4.853, -13.063], [5.998, 7.676, -13.064], [2.348, 0.704, -12.968], [1.833, 3.475, -12.968], [0.769, 6.069, -12.97], [3.41, 6.462, -12.97], [4.894, 1.942, -12.944], [7.637, 2.238, -12.944], [6.266, 6.267, -10.972], [0.392, 6.271, -10.228], [3.788, 6.26, -10.227], [4.828, 2.054, -10.236], [7.702, 2.124, -10.235], [4.176, 4.14, -8.691], [0.003, 0.039, -8.691], [8.317, 4.182, -8.665], [4.212, 8.348, -8.665], [6.284, 8.308, -7.264], [6.245, 4.224, -7.263], [2.098, 0.075, -7.307], [2.079, 4.105, -7.308], [6.264, 6.266, -5.872], [6.264, 2.09, -5.923], [2.088, 6.265, -5.957], [2.088, 2.09, -5.878], [8.351, 6.264, -4.326], [0.0, 2.088, -4.326], [4.176, 6.264, -4.326], [4.176, 2.088, -4.326], [0.0, 0.0, -2.748], [0.0, 4.176, -2.748], [4.176, 0.0, -2.748], [4.176, 4.176, -2.748], [6.264, 8.351, -1.374], [6.264, 4.176, -1.374], [2.088, 0.0, -1.374], [2.088, 4.176, -1.374], [6.264, 6.264, 0.0], [6.264, 2.088, 0.0], [2.088, 6.264, 0.0], [2.088, 2.088, 0.0], [8.351, 6.264, 1.579], [0.0, 2.088, 1.579], [4.176, 6.264, 1.579], [4.176, 2.088, 1.579], [0.0, 0.0, 3.158], [0.0, 4.176, 3.158], [4.176, 0.0, 3.158], [4.176, 4.176, 3.158], [6.264, 8.351, 4.531], [6.264, 4.176, 4.531], [2.088, 0.0, 4.531], [2.088, 4.176, 4.531], [6.263, 6.264, 5.917], [6.263, 2.088, 5.914], [2.088, 6.263, 5.914], [2.087, 2.088, 5.917], [4.176, 6.637, 7.5], [0.0, 2.461, 7.5], [8.351, 5.887, 7.499], [4.175, 1.712, 7.499], [4.18, 4.174, 8.258], [0.004, -0.002, 8.258], [4.334, 7.017, 10.261], [8.201, 5.505, 10.26], [0.159, 2.841, 10.261], [4.025, 1.33, 10.26], [5.582, 4.422, 10.357], [1.406, 0.247, 10.357], [6.953, 8.1, 10.356], [2.778, 3.924, 10.357], [6.268, 6.261, 11.7], [2.092, 2.085, 11.7], [0.386, 7.132, 11.906], [4.562, 2.956, 11.906], [7.106, 3.778, 11.94], [7.974, 1.213, 11.906], [1.254, 4.567, 11.939], [2.93, 7.954, 11.94], [3.799, 5.389, 11.907], [5.43, 0.391, 11.939], [6.268, 2.085, 13.152], [2.092, 6.26, 13.152], [7.91, 5.443, 13.191], [0.45, 2.902, 13.191], [3.734, 1.267, 13.191], [4.626, 7.078, 13.191], [5.439, 4.603, 13.225], [7.097, 7.917, 13.224], [2.921, 3.742, 13.224], [1.264, 0.428, 13.225], [2.093, 6.257, 15.522], [7.934, 5.422, 15.542], [5.435, 4.589, 15.559], [2.926, 3.748, 15.559], [1.259, 0.414, 15.559], [7.101, 7.924, 15.558], [4.602, 7.092, 15.542], [0.426, 2.916, 15.542], [6.268, 2.081, 15.522], [3.758, 1.246, 15.542], [0.42, 7.089, 16.962], [6.268, 6.257, 16.979], [3.764, 5.424, 16.963], [1.258, 4.587, 16.96], [7.94, 1.248, 16.962], [5.434, 0.411, 16.96], [2.926, 7.926, 16.962], [7.102, 3.751, 16.962], [4.596, 2.913, 16.962], [2.092, 2.081, 16.978], [2.092, 6.256, 18.363], [7.941, 5.419, 18.366], [5.431, 4.583, 18.367], [2.928, 3.754, 18.368], [1.255, 0.407, 18.366], [7.104, 7.93, 18.368], [4.596, 7.094, 18.366], [0.421, 2.918, 18.365], [6.267, 2.08, 18.363], [3.765, 1.243, 18.366], [2.09, 6.253, 20.7], [7.94, 5.42, 20.701], [5.43, 4.584, 20.7], [2.928, 3.75, 20.703], [1.254, 0.408, 20.7], [7.103, 7.925, 20.703], [4.599, 7.089, 20.7], [0.424, 2.914, 20.699], [6.265, 2.078, 20.7], [3.765, 1.244, 20.701], [0.42, 7.09, 22.105], [6.269, 6.253, 22.1], [3.761, 5.42, 22.102], [1.258, 4.583, 22.106], [7.936, 1.245, 22.102], [5.433, 0.407, 22.106], [2.927, 7.924, 22.09], [7.103, 3.749, 22.091], [4.596, 2.915, 22.106], [2.094, 2.078, 22.099], [2.094, 6.258, 23.527], [7.936, 5.415, 23.527], [5.434, 4.584, 23.517], [2.928, 3.748, 23.549], [1.259, 0.407, 23.51], [7.102, 7.924, 23.549], [4.596, 7.089, 23.517], [0.42, 2.914, 23.51], [6.268, 2.083, 23.528], [3.762, 1.239, 23.527]]}}, {"contact_face": "(001)", "contact_strains_percent": [3.7, 3.7], "area_angstrom2": 69.7, "formula": "As15Fe37Ga33Sb16Si54", "electron_barrier_eV": 0.22, "hole_barrier_eV": 0.19, "interface_energy_J_per_m2": 1.79, "rough_electron_barriers_at_the_semiconductors_upper_and_lower_faces_from_the_field_in_its_middle_eV": [0.29, 0.15], "depth_of_the_deepest_atom_whose_bonding_differs_from_the_bulks_angstrom": 4.3, "k_mesh": [4, 4, 1], "largest_force_eV_per_angstrom": 0.075, "relaxation_settled": true, "thickest_mixed_layer_angstrom": 0.4, "contact_atoms": 91, "contact_atoms_over_3.6_angstrom_from_the_semiconductors": 57, "structure_from_the_learned_potential": {"lattice_angstrom": [[8.351, 0.0, 0.0], [0.0, 8.351, 0.0], [-0.281, 3.269, 39.044]], "species": ["Si", "Si", "Si", "Si", "Si", "Si", "Si", "Si", "Si", "Fe", "Fe", "Fe", "Fe", "Fe", "Fe", "Fe", "Fe", "Fe", "Ga", "Ga", "Ga", "Sb", "Sb", "Sb", "Fe", "Sb", "Ga", "Ga", "Ga", "Ga", "As", "As", "As", "As", "Ga", "Ga", "Ga", "Ga", "Sb", "Sb", "Sb", "Sb", "Ga", "Ga", "Ga", "Ga", "As", "As", "As", "As", "Ga", "Ga", "Ga", "Ga", "Sb", "Sb", "Sb", "Sb", "Ga", "Ga", "Ga", "Ga", "As", "As", "As", "As", "Ga", "Ga", "Ga", "Ga", "Sb", "Sb", "Sb", "Sb", "Ga", "Ga", "Ga", "Ga", "Ga", "Ga", "As", "As", "As", "Fe", "Fe", "Fe", "Fe", "Fe", "Fe", "Fe", "Fe", "Fe", "Si", "Si", "Si", "Si", "Si", "Si", "Si", "Si", "Si", "Si", "Si", "Si", "Si", "Si", "Si", "Si", "Si", "Si", "Fe", "Fe", "Fe", "Fe", "Fe", "Fe", "Fe", "Fe", "Fe", "Si", "Si", "Si", "Si", "Si", "Si", "Si", "Si", "Si", "Si", "Si", "Si", "Si", "Si", "Si", "Si", "Si", "Si", "Fe", "Fe", "Fe", "Fe", "Fe", "Fe", "Fe", "Fe", "Fe", "Si", "Si", "Si", "Si", "Si", "Si", "Si", "Si", "Si"], "cartesian_positions_angstrom": [[2.045, 6.206, -13.847], [2.054, 3.462, -13.827], [4.9, 0.659, -13.835], [7.64, 6.219, -13.804], [4.87, 3.443, -13.801], [7.61, 3.459, -13.791], [7.583, 0.635, -13.788], [4.867, 6.223, -13.799], [2.054, 0.639, -13.773], [3.496, 7.59, -12.676], [0.641, 2.062, -12.656], [3.492, 2.055, -12.643], [0.651, 7.575, -12.62], [3.445, 4.854, -12.628], [6.241, 4.87, -12.578], [0.682, 4.834, -12.531], [6.218, 7.601, -12.529], [6.225, 2.051, -12.465], [7.898, 0.703, -10.997], [4.868, 3.69, -10.998], [7.595, 3.361, -10.966], [4.705, 0.602, -10.885], [2.147, 6.389, -10.888], [2.065, 3.157, -10.867], [4.666, 6.169, -10.667], [7.239, 6.228, -10.563], [8.221, 4.123, -8.648], [4.308, 4.787, -8.696], [8.27, 0.056, -8.646], [4.335, 7.592, -8.611], [6.272, 8.296, -7.198], [6.222, 4.19, -7.196], [2.136, -0.039, -7.436], [2.106, 4.264, -7.418], [6.281, 6.24, -5.832], [6.244, 2.078, -5.878], [2.065, 6.277, -5.942], [2.113, 2.11, -6.007], [8.351, 6.264, -4.326], [0.0, 2.088, -4.326], [4.176, 6.264, -4.326], [4.176, 2.088, -4.326], [0.0, 0.0, -2.748], [0.0, 4.176, -2.748], [4.176, 0.0, -2.748], [4.176, 4.176, -2.748], [6.264, 8.351, -1.374], [6.264, 4.176, -1.374], [2.088, 0.0, -1.374], [2.088, 4.176, -1.374], [6.264, 6.264, 0.0], [6.264, 2.088, 0.0], [2.088, 6.264, 0.0], [2.088, 2.088, 0.0], [8.351, 6.264, 1.579], [0.0, 2.088, 1.579], [4.176, 6.264, 1.579], [4.176, 2.088, 1.579], [0.0, 0.0, 3.158], [0.0, 4.176, 3.158], [4.176, 0.0, 3.158], [4.176, 4.176, 3.158], [6.264, 8.351, 4.531], [6.264, 4.176, 4.531], [2.088, 0.0, 4.531], [2.088, 4.176, 4.531], [6.232, 6.272, 5.897], [6.247, 2.09, 5.897], [2.15, 6.304, 5.941], [2.171, 2.05, 5.963], [8.306, 1.538, 7.418], [8.316, 6.494, 7.46], [4.217, 6.106, 7.516], [4.266, 2.289, 7.622], [0.297, 4.007, 8.085], [4.507, 3.938, 9.936], [4.592, 1.089, 9.994], [7.389, 1.118, 10.033], [4.446, 6.723, 10.068], [7.576, 6.767, 10.108], [1.808, 0.96, 10.166], [1.803, 4.127, 10.17], [7.286, 3.95, 10.181], [5.972, 8.109, 11.557], [5.965, 5.304, 11.576], [3.123, 2.551, 11.584], [5.97, 2.555, 11.611], [0.419, 2.573, 11.621], [3.195, 8.144, 11.684], [3.189, 5.29, 11.679], [0.404, 8.159, 11.705], [0.373, 5.267, 11.716], [1.802, 6.722, 12.842], [4.577, 1.157, 12.854], [4.573, 3.924, 12.862], [7.341, 1.156, 12.868], [4.6, 6.724, 12.866], [7.318, 6.725, 12.873], [1.804, 1.174, 12.915], [7.342, 3.925, 12.923], [1.799, 3.919, 12.935], [7.338, 6.714, 15.205], [7.341, 3.922, 15.236], [7.342, 1.148, 15.208], [4.583, 6.713, 15.201], [4.574, 3.922, 15.207], [4.578, 1.149, 15.2], [1.791, 6.712, 15.183], [1.789, 3.919, 15.24], [1.79, 1.155, 15.228], [5.959, 5.322, 16.576], [5.959, 2.535, 16.573], [5.96, 8.105, 16.571], [3.183, 5.322, 16.562], [3.183, 2.536, 16.582], [3.183, 8.105, 16.559], [0.393, 5.323, 16.561], [0.392, 2.535, 16.582], [0.392, 8.104, 16.557], [7.358, 6.716, 17.896], [7.356, 3.934, 17.904], [7.355, 1.142, 17.9], [4.567, 6.716, 17.899], [4.569, 3.934, 17.904], [4.57, 1.142, 17.903], [1.789, 6.716, 17.892], [1.789, 3.938, 17.906], [1.789, 1.14, 17.901], [7.355, 6.705, 20.208], [7.356, 3.925, 20.214], [7.352, 1.139, 20.209], [4.564, 6.707, 20.212], [4.564, 3.924, 20.215], [4.566, 1.138, 20.215], [1.784, 6.702, 20.212], [1.784, 3.927, 20.224], [1.785, 1.14, 20.215], [5.962, 5.317, 21.533], [5.962, 2.532, 21.536], [5.962, 8.097, 21.542], [3.177, 5.317, 21.557], [3.177, 2.532, 21.552], [3.178, 8.097, 21.545], [0.387, 5.316, 21.56], [0.387, 2.532, 21.546], [0.388, 8.097, 21.534], [7.342, 6.712, 22.909], [7.337, 3.925, 22.912], [7.348, 1.138, 22.902], [4.583, 6.708, 22.906], [4.586, 3.93, 22.89], [4.582, 1.139, 22.906], [1.778, 6.715, 22.898], [1.778, 3.923, 22.929], [1.775, 1.136, 22.884]]}, "structure_relaxed_in_r2scan": {"lattice_angstrom": [[8.351, 0.0, 0.0], [0.0, 8.351, 0.0], [-0.286, 3.26, 39.186]], "species": ["Si", "Si", "Si", "Si", "Si", "Si", "Si", "Si", "Si", "Fe", "Fe", "Fe", "Fe", "Fe", "Fe", "Fe", "Fe", "Fe", "Ga", "Ga", "Ga", "Sb", "Sb", "Sb", "Fe", "Sb", "Ga", "Ga", "Ga", "Ga", "As", "As", "As", "As", "Ga", "Ga", "Ga", "Ga", "Sb", "Sb", "Sb", "Sb", "Ga", "Ga", "Ga", "Ga", "As", "As", "As", "As", "Ga", "Ga", "Ga", "Ga", "Sb", "Sb", "Sb", "Sb", "Ga", "Ga", "Ga", "Ga", "As", "As", "As", "As", "Ga", "Ga", "Ga", "Ga", "Sb", "Sb", "Sb", "Sb", "Ga", "Ga", "Ga", "Ga", "Ga", "Ga", "As", "As", "As", "Fe", "Fe", "Fe", "Fe", "Fe", "Fe", "Fe", "Fe", "Fe", "Si", "Si", "Si", "Si", "Si", "Si", "Si", "Si", "Si", "Si", "Si", "Si", "Si", "Si", "Si", "Si", "Si", "Si", "Fe", "Fe", "Fe", "Fe", "Fe", "Fe", "Fe", "Fe", "Fe", "Si", "Si", "Si", "Si", "Si", "Si", "Si", "Si", "Si", "Si", "Si", "Si", "Si", "Si", "Si", "Si", "Si", "Si", "Fe", "Fe", "Fe", "Fe", "Fe", "Fe", "Fe", "Fe", "Fe", "Si", "Si", "Si", "Si", "Si", "Si", "Si", "Si", "Si"], "cartesian_positions_angstrom": [[2.066, 6.219, -13.898], [2.058, 3.472, -13.879], [4.909, 0.667, -13.878], [7.662, 6.245, -13.844], [4.878, 3.462, -13.864], [7.627, 3.464, -13.838], [7.593, 0.667, -13.835], [4.878, 6.242, -13.858], [2.081, 0.666, -13.84], [3.507, 7.59, -12.699], [0.661, 2.075, -12.69], [3.501, 2.08, -12.683], [0.69, 7.614, -12.702], [3.459, 4.869, -12.665], [6.241, 4.887, -12.639], [0.703, 4.848, -12.559], [6.238, 7.606, -12.532], [6.219, 2.07, -12.521], [7.93, 0.694, -11.038], [4.887, 3.67, -11.074], [7.612, 3.363, -10.998], [4.7, 0.595, -10.907], [2.115, 6.421, -10.922], [2.077, 3.148, -10.884], [4.635, 6.095, -10.716], [7.151, 6.192, -10.573], [8.201, 4.049, -8.631], [4.277, 4.817, -8.704], [8.322, 0.076, -8.672], [4.337, 7.604, -8.622], [6.291, 8.28, -7.22], [6.189, 4.172, -7.196], [2.154, -0.045, -7.399], [2.082, 4.271, -7.392], [6.281, 6.238, -5.835], [6.245, 2.049, -5.884], [2.065, 6.279, -5.919], [2.111, 2.109, -5.996], [8.351, 6.264, -4.326], [0.0, 2.088, -4.326], [4.176, 6.264, -4.326], [4.176, 2.088, -4.326], [0.0, 0.0, -2.748], [0.0, 4.176, -2.748], [4.176, 0.0, -2.748], [4.176, 4.176, -2.748], [6.264, 8.351, -1.374], [6.264, 4.176, -1.374], [2.088, 0.0, -1.374], [2.088, 4.176, -1.374], [6.264, 6.264, 0.0], [6.264, 2.088, 0.0], [2.088, 6.264, 0.0], [2.088, 2.088, 0.0], [8.351, 6.264, 1.579], [0.0, 2.088, 1.579], [4.176, 6.264, 1.579], [4.176, 2.088, 1.579], [0.0, 0.0, 3.158], [0.0, 4.176, 3.158], [4.176, 0.0, 3.158], [4.176, 4.176, 3.158], [6.264, 8.351, 4.531], [6.264, 4.176, 4.531], [2.088, 0.0, 4.531], [2.088, 4.176, 4.531], [6.223, 6.267, 5.895], [6.232, 2.086, 5.898], [2.153, 6.305, 5.941], [2.169, 2.043, 5.964], [8.298, 1.546, 7.424], [8.313, 6.529, 7.447], [4.212, 6.224, 7.53], [4.252, 2.183, 7.649], [0.296, 4.034, 8.047], [4.492, 3.968, 9.846], [4.612, 1.097, 10.026], [7.383, 1.119, 10.049], [4.448, 6.741, 10.069], [7.543, 6.766, 10.098], [1.835, 0.927, 10.12], [1.809, 4.117, 10.15], [7.28, 3.942, 10.165], [5.976, 8.104, 11.586], [5.983, 5.313, 11.556], [3.119, 2.542, 11.554], [5.985, 2.558, 11.592], [0.427, 2.585, 11.588], [3.204, 8.147, 11.666], [3.197, 5.292, 11.652], [0.41, 8.155, 11.679], [0.377, 5.271, 11.686], [1.812, 6.721, 12.827], [4.582, 1.164, 12.85], [4.574, 3.925, 12.837], [7.349, 1.152, 12.863], [4.596, 6.712, 12.863], [7.337, 6.722, 12.872], [1.809, 1.174, 12.899], [7.344, 3.928, 12.909], [1.811, 3.919, 12.918], [7.356, 6.718, 15.215], [7.346, 3.929, 15.239], [7.349, 1.154, 15.213], [4.582, 6.713, 15.21], [4.58, 3.925, 15.204], [4.583, 1.161, 15.208], [1.791, 6.716, 15.192], [1.798, 3.932, 15.24], [1.795, 1.153, 15.229], [5.965, 5.326, 16.589], [5.966, 2.54, 16.595], [5.966, 8.11, 16.582], [3.187, 5.326, 16.578], [3.187, 2.54, 16.591], [3.186, 8.108, 16.574], [0.399, 5.326, 16.577], [0.4, 2.54, 16.586], [0.398, 8.11, 16.577], [7.359, 6.717, 17.923], [7.362, 3.935, 17.929], [7.36, 1.147, 17.924], [4.572, 6.718, 17.922], [4.573, 3.935, 17.925], [4.573, 1.145, 17.924], [1.793, 6.716, 17.919], [1.792, 3.936, 17.929], [1.793, 1.146, 17.925], [7.362, 6.714, 20.26], [7.363, 3.934, 20.265], [7.359, 1.146, 20.261], [4.572, 6.717, 20.258], [4.572, 3.932, 20.26], [4.573, 1.147, 20.262], [1.788, 6.711, 20.261], [1.788, 3.936, 20.27], [1.791, 1.147, 20.263], [5.965, 5.324, 21.587], [5.968, 2.539, 21.592], [5.969, 8.107, 21.595], [3.185, 5.324, 21.608], [3.184, 2.541, 21.605], [3.183, 8.105, 21.6], [0.396, 5.324, 21.619], [0.395, 2.539, 21.605], [0.395, 8.106, 21.597], [7.345, 6.717, 22.983], [7.342, 3.932, 22.985], [7.353, 1.146, 22.98], [4.586, 6.715, 22.969], [4.589, 3.935, 22.964], [4.585, 1.146, 22.973], [1.789, 6.72, 22.968], [1.79, 3.931, 22.99], [1.786, 1.142, 22.957]]}}], "notes_on_the_results": {"notes": ["at electron barriers under 0.19 eV the Fermi level is inside r²SCAN's own conduction band, whose electrons may hold the barrier up", "the search could add or remove atoms at the chemical potentials given, as if from a reservoir, and the interface energy includes what that gained; had the two crystals been their only source, with pure elements left over or the alloy's proportions shifted, the same cells would give 2.27 J/m², or less if those elements reacted in turn", "along (001) this ordered alloy is a stack of pure planes, and the search tried only three of each face's four endings, so which parent compound's layer meets the contact, and a surplus of up to a plane, may come from that limit or from only a slight preference"]}, "run_times": ["structure search with the learned potential PET-MAD, 5 runs (149 to 217 atoms): 550 to 1,471 s each on 16 vCPUs (AMD EPYC, Intel Xeon).", "r²SCAN relaxation in our DFT code, 2 runs (155 to 171 atoms): 260 to 293 s each on 16 vCPUs (AMD EPYC).", "r²SCAN single point in our DFT code (171 atoms): 493 s on 60 vCPUs (AMD EPYC).", "r²SCAN single point in our DFT code (155 atoms): 354 s on 16 vCPUs (AMD EPYC)."]}